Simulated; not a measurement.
{"formula": "CoSn2", "space_group": "I4/mcm", "property": "electric field gradients and quadrupole couplings", "method": {"name": "r²SCAN", "program": "dft", "known_error": "In our tests on 74 crystals, none a known magnet or with a U, 83 quadrupole couplings lay typically 10% from the measured ones, but small ones can be far off, and in four salts with nearly degenerate d orbitals Fe's Mössbauer splittings were mostly 1.6 to 3 times too large."}, "notes": ["The gradients are for atoms at rest. Vzz is the tensor's principal value of largest size. A coupling is the size of eQVzz/h, for the isotope's tabulated quadrupole moment Q (Stone, IAEA, INDC(NDS)-0833, 2021).", "Spin–orbit coupling is left out, which can move the gradients at and beside Sn. In our tests it moved some heavy elements' by next to nothing, and Bi's in Bi₂Se₃ by over half.", "The gradients are those of the magnetic state, whose order, uneven filling of the orbitals or slight distortion can give a site a gradient or an asymmetry that the structure's symmetry forbids. Where it makes a site's atoms differ, the largest is given. An NQR line leaves out the hyperfine field of that order, which would split it.", "The remaining notes are on the crystal's structure and ground state.", "A real form can lie above another if it is made at high pressure or temperature. DFT can also misrank two forms, as r²SCAN puts rutile above anatase, and hcp Co above bcc.", "r²SCAN puts the magnetic metals Cr, Fe and Co too low in energy beside many of their compounds, so one that has been made can seem unstable, most of all where that element is among its competing phases. r²SCAN puts grey tin, the reference for Sn, about 0.1 eV per atom too far below white tin, the metal (against the real difference in Mehl et al., arXiv:2010.07168). So a metal's formation energy can be about 0.1 eV too high for each Sn atom, as our fit to measured intermetallics also finds, with a wide scatter. That changes its energy above the hull only where elemental Sn is a competing phase.", "r²SCAN can give a metal moments that are too large, or that the real one lacks, and can choose the wrong order."], "caution": "Some of these results are doubtful; see the notes after them.", "structure": {"cell": {"a": 6.32, "c": 5.452}, "sites": [["Co", "4a", 0, 0, 0.25], ["Sn", "8h", 0.1671, 0.6671, 0]], "relaxed_in": "r²SCAN", "starting_structure": "a measured one from the Crystallography Open Database"}, "values": {"sites": {"Co": {"Vzz_1e21_V_per_m2": -1.24, "asymmetry": 0.0, "Vzz_axis": "along c (towards a neighbouring Co)", "isotope": "59Co", "quadrupole_coupling_size_MHz": 12.6, "highest_NQR_line_MHz": 2.7}, "Sn": {"Vzz_1e21_V_per_m2": -10.4, "asymmetry": 0.1}}}, "ground_state": {"method": "r²SCAN", "program": "dft", "energy_above_hull_meV_per_atom": 112, "magnetic_order": "antiferromagnetic"}, "notes_on_the_results": {"notes": ["By Löwdin's projections, Co's d orbitals hold 8.06 electrons, and dxy + dx²−y² − (dxz + dyz)/2 − dz² is +0.03, with z along the axis of Vzz. These counts move charge from anions to cations, so they compare only between sites with like neighbours, and to about 0.03 electron. A positive imbalance makes Vzz more positive, but uneven p orbitals, which aren't counted, often outweigh it.", "At Sn, a coarser mesh of k-points may change the gradient by up to a quarter, or by 0.04 × 10²¹ V/m² where it is small.", "The remaining notes are on the crystal's structure and ground state.", "Another structure of this formula, one built by analogy with a form of IrSn₂, in space group Fm-3m, lies 55 meV per atom below the crystal."]}, "run_times": {"this_property": ["r²SCAN single point with electric field gradients, 2 runs (12 atoms, spin-polarised): 25 s (384 k-points) and 41 s (784 k-points) on 16 vCPUs (AMD EPYC).", "r²SCAN single point (12 atoms, 384 k-points, spin-polarised): 32 s on 16 vCPUs (AMD EPYC).", "Together these used 26 vCPU-minutes."]}}